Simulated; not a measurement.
{"formula": "SnTe2", "space_group": "Pbca", "property": "Bader charges", "method": {"name": "r²SCAN+rVV10, with Bader's analysis of the density", "program": "our DFT code", "known_error": "In our tests on over 100 crystals, our DFT code's and VASP's mean charges of an element differed by 0.01 e in the median, and by about 0.3 e at most, in perchlorates, where our DFT code's match a calculation with all the electrons."}, "notes": ["A Bader charge is not an oxidation state: in a salt it's usually smaller, and in an alloy it also counts how the atoms share the space.", "Our own script averages the atoms' charges, and gives any maximum of the density on a bond between two like atoms of a non-metal or metalloid to those atoms.", "Electrons between the atoms, as in an electride, count as an atom's unless the density has a maximum there.", "The values leave out spin–orbit coupling.", "The remaining notes are on the crystal's structure and ground state.", "The crystal's structure is within 0.1 Å of space group Pa-3."], "values": {"mean_charges_e": {"Sn": 0.69, "Te": -0.34}, "mean_basin_volumes_Å3": {"Sn": 26.8, "Te": 40.3}}, "structure": {"cell": {"a": 7.51, "b": 7.566, "c": 7.558}, "sites": [["Sn", "4a", 0, 0, 0], ["Te", "8c", 0.1047, 0.1069, 0.3932]], "relaxed_in": "r²SCAN+rVV10", "starting_structure": "a calculated one from the Open Quantum Materials Database"}, "ground_state": {"method": "r²SCAN+rVV10", "program": "our DFT code", "energy_above_hull_meV_per_atom": 91, "magnetic_order": "none"}, "notes_on_the_results": {"notes": ["The remaining notes are on the crystal's structure and ground state.", "Another structure of this formula, one built by analogy with a form of SnS₂, in space group P6_3mc, lies 48 meV per atom below the crystal.", "Spin–orbit coupling takes the ground state's density of states at the Fermi level from 0.17 to 0.23 per eV per atom."]}, "run_times": {"this_property": ["Our DFT code, r²SCAN+rVV10 single point with Bader charges (12 atoms, 200 k-points): 20 s on 16 vCPUs (AMD EPYC)."]}}